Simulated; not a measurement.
{"formula": "Sc2Pd2Zn", "space_group": "Immm", "property": "optical response and colour of a metal", "method": {"name": "r²SCAN", "program": "dft", "known_error": "In our tests on 21 metals, its reflectance near 633 nm missed the measured one by 4 percentage points in the median, but by 19 to 28 in copper, TiN and AuAl₂, and in an earlier test by 38 in VN."}, "notes": ["The spectrum is that of independent particles, without local fields or spin–orbit coupling. The free electrons' damping isn't calculated, but taken as 0.1 eV. The transitions between bands are smeared by 0.1 eV, and their lifetimes, which would smooth peaks and dips, are left out.", "A reflectance is a flat surface's at normal incidence, and the colour is that of its mirror reflection in daylight. They and ε are means over polarisations. The film is free-standing and has that mean ε, and the sunlight is AM1.5G. The sphere is far smaller than the wavelength, and a value for a range is a mean over photon energy. The dip is the lowest clear local minimum from 390 to 750 nm, and its place is only rough.", "The lowest plasmon is taken as the first energy at which ε₁ rises through zero with an ε₂ under 2, or under 5 if that zero is sharp. The strongest peak of energy loss can lie far higher. Over 8 eV ε₁ often grazes zero, so the plasmon can be many eV wide, and another zero could have counted. Its energy hasn't been tested against measurement."], "structure": {"cell": {"a": 4.249, "b": 5.532, "c": 7.647}, "sites": [["Sc", "4i", 0, 0, 0.2988], ["Pd", "4g", 0, 0.2637, 0], ["Zn", "2b", 0, 0.5, 0.5]], "relaxed_in": "r²SCAN", "starting_structure": "a calculated one from the Alexandria database"}, "values": {"unscreened_plasma_energy_of_free_electrons_eV": 4.28, "least_unscreened_plasma_energy_over_polarisations_eV": 2.73, "polarisation_of_plasmon_and_onset": "along a", "lowest_plasmon_eV": 11.45, "interband_onset_eV": null, "reflectance_percent": {"450 nm": 40, "550 nm": 43, "633 nm": 54, "650 nm": 56}, "permittivity_at_633_nm": {"ε1": -4.0, "ε2": 12}, "dip_in_reflectance": {"wavelength_nm": 510, "reflectance_percent": 39}, "interband_ε2": {"0.5 eV": 55, "0.75 eV": 53, "1 eV": 30, "1.25 eV": 25, "1.5 eV": 19, "2 eV": 12, "3 eV": 10, "5 eV": 9.5}, "plasmonic_quality_−ε1/ε2_at_633_nm": 0.33, "colour_CIELAB": {"L*": 73, "a*": 8, "b*": 6, "C*": 10}, "sunlight_absorbed_by_an_opaque_piece_percent": 41, "daylight_through_a_10_nm_film_percent": 39, "width_of_hyperbolic_range_eV": 0.0, "absorption_of_a_small_sphere_in_water_um2_per_um3": {"400 to 700 nm": 22, "700 to 1350 nm": 6.0}, "mean_interband_ε2_from_800_to_2500_nm": 35}, "ground_state": {"method": "r²SCAN", "program": "dft", "energy_above_hull_meV_per_atom": 49, "magnetic_order": "none"}, "notes_on_the_results": {"notes": ["The free electrons' plasma energy is 4.28 eV (5.8 along a, 2.7 along b and 3.8 along c). The plasmon is given for light polarised along a, where the crystal conducts best. That polarisation's ε₁ first rises through zero at 2.26 eV, but with an ε₂ of 5.8 that is too damped to count as a plasmon. The lowest zero that is sharp, or has little loss, is the plasmon at 11.45 eV.", "Up to 8 eV, the mean ε₂ of the transitions between bands has a local peak of 12 at 3.8 eV. For light polarised along a, the ε₂ of the transitions between bands is already over 1 at 0.3 eV, the lowest energy that is looked at, so no onset is given. A clear window, in which it stays under 1 just above the plasmon, is looked for only where the plasmon lies under 5 eV.", "At 633 nm, depending on the polarisation, it reflects 54% along a, 56% along b and 53% along c, a contrast of 3 points.", "The absorption of a small sphere of it in water has no strong, clear peak between 0.5 and 5 eV, but rises to 57 μm² per μm³ by 5 eV. The sphere's plasmon needs ε₁ near −3.5 and a small ε₂.", "From 2.27 eV to 4.91 eV, ε₁ is negative for one polarisation and positive for another, and that is the widest of several such stretches. But to count as hyperbolic it has to be larger in size than ε₂ in both, and no such range is 0.05 eV wide. Within that stretch it comes nearest at 4.63 eV, where ε is 2.7 + 11i along a, −1.1 + 8.2i along b and −2.9 + 12i along c."]}, "run_times": {"this_property": ["r²SCAN single point with independent-particle optics (5 atoms, 640 k-points, 320-point k-mesh for the optics, 83 bands, k·p interpolation between the k-points): 63 s on 4 vCPUs (AMD EPYC)."]}}